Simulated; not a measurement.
{"formula": "NiInGaF6", "space_group": "P312", "property": "phonon spectrum", "method": {"name": "harmonic phonons by finite displacements in r²SCAN+U", "program": "The DFT code for the forces and phonopy 4.13 for the dynamical matrices, with our own scripts for the force constants, their interpolation and the sums", "known_error": "In our tests of r²SCAN on magnetic insulators, mostly with a U, the highest optical frequency at Γ, without any longitudinal shift, was typically 1% from the measured one and at worst 35% (17 crystals), and the entropy, which lacks the spins' part, up to 22% too low (4). Those tests had phonopy's usual interpolation, and not this one, which hasn't been tested against measurement. It's least sure for the softest sound waves, which it can make too stiff or too soft, and so for the displacements, above all in layers, chains or molecules."}, "notes": ["The force constants are from frozen waves at 4 distinct wavevectors, on a superlattice that is at least 10 Å across.", "The LO–TO splitting is from Born charges and ε∞ found by perturbation theory with PBEsol+U, on the crystal as relaxed in PBEsol+U, with a U of 6.2 eV on Ni, so the longitudinal modes and the highest frequency are less sure than the rest.", "The optical frequencies at Γ are without the shift of the longitudinal modes.", "The sums over the modes are given whether or not the crystal survives to each temperature, and leave out anharmonicity, thermal expansion and the spins' part.", "An instability between the calculated wavevectors could be missed, as could a weak one to a uniform strain.", "The Debye temperature is that of a Debye spectrum with the same mean frequency, and can lie far from the usual one, which rests on the sound waves.", "The remaining notes are on the crystal's structure and ground state.", "In our tests on five chlorides and bromides, the gap in r²SCAN with a U was up to 1.5 eV too narrow. We have tested no fluoride, whose gap may be several eV too narrow.", "r²SCAN+U can choose the wrong magnetic order, or give one to a crystal that really has none."], "caution": "The crystal's structure or ground state is in some doubt; see the notes after the results.", "structure": {"cell": {"a": 5.212, "c": 6.013}, "sites": [["Ni", "1a", 0, 0, 0], ["In", "1d", "1/3", "2/3", 0.5], ["Ga", "1e", "2/3", "1/3", 0], ["F", "6l", 0.3492, 0.0475, 0.8231]], "relaxed_in": "r²SCAN+U (U = 2.4 eV on Ni)", "starting_structure": "a calculated one from the Alexandria database"}, "values": {"has_imaginary_modes": false, "highest_frequency_cm-1": 519, "optical_frequencies_at_gamma_cm-1": [54, 54, 55, 136, 136, 140, 172, 198, 215, 215, 269, 269, 303, 303, 346, 346, 378, 378, 388, 435, 451, 480, 480, 511], "highest_longitudinal_frequency_at_gamma_cm-1": 513, "frequencies_at_zone_boundary_cm-1": {"A": [35, 35, 43, 43, 68, 100, 135, 135, 148, 179, 193, 217, 217, 268, 268, 310, 310, 355, 355, 377, 377, 413, 434, 473, 473, 510, 519], "L": [37, 45, 46, 48, 78, 85, 135, 154, 158, 166, 180, 188, 208, 248, 274, 320, 335, 352, 360, 378, 395, 407, 439, 446, 487, 488, 513], "M": [39, 43, 46, 58, 81, 86, 137, 146, 165, 173, 177, 191, 206, 249, 272, 323, 333, 357, 364, 372, 389, 414, 441, 444, 474, 508, 515]}, "dispersion_cm-1": {"(ζ, 0, 0)": {"ζ = 0": [0, 0, 0, 54, 55, 72, 136, 136, 140, 172, 198, 215, 223, 269, 270, 303, 313, 346, 346, 378, 388, 435, 435, 451, 480, 511, 513], "ζ = 1/4*": [22, 36, 55, 58, 60, 97, 119, 139, 140, 169, 186, 221, 228, 247, 265, 320, 320, 351, 357, 375, 386, 425, 439, 448, 477, 508, 515], "ζ = 1/2": [39, 43, 46, 58, 81, 86, 137, 146, 165, 173, 177, 191, 206, 249, 272, 323, 333, 357, 364, 372, 389, 414, 441, 444, 474, 508, 515]}, "(ζ, ζ, 0)": {"ζ = 0": [0, 0, 0, 54, 55, 72, 136, 136, 140, 172, 198, 215, 223, 269, 270, 303, 313, 346, 346, 378, 388, 435, 435, 451, 480, 511, 513], "ζ = 1/3*": [43, 48, 50, 74, 78, 102, 125, 137, 148, 166, 176, 211, 229, 242, 256, 321, 340, 353, 372, 373, 387, 409, 441, 442, 491, 493, 514], "ζ = 1/2": [39, 43, 46, 58, 81, 86, 137, 146, 165, 173, 177, 191, 206, 249, 272, 323, 333, 357, 364, 372, 389, 414, 441, 444, 474, 508, 515]}, "(0, 0, ζ)": {"ζ = 0": [0, 0, 0, 54, 54, 113, 136, 136, 144, 173, 198, 215, 215, 269, 269, 303, 303, 346, 346, 378, 378, 411, 435, 480, 480, 511, 512], "ζ = 1/4*": [20, 20, 45, 50, 51, 108, 135, 135, 146, 175, 196, 216, 216, 269, 269, 307, 307, 349, 350, 377, 378, 412, 434, 476, 478, 510, 516], "ζ = 1/2": [35, 35, 43, 43, 68, 100, 135, 135, 148, 179, 193, 217, 217, 268, 268, 310, 310, 355, 355, 377, 377, 413, 434, 473, 473, 510, 519]}}, "density_of_states": {"bin_width_cm-1": 40, "percent_of_modes": [4, 14, 5, 10, 9, 6, 7, 2, 11, 9, 7, 7, 9]}, "mean_frequency_cm-1": 259, "mean_frequency_by_element_cm-1": {"Ni": 230, "In": 52, "Ga": 251, "F": 299}, "debye_temperature_of_the_mean_frequency_K": 496, "widest_gap_cm-1": 29, "branch_groups": [{"branches": 15, "range_cm-1": [0, 274], "kinetic_energy_percent": {"F": 53, "In": 20, "Ni": 14, "Ga": 13}}, {"branches": 12, "range_cm-1": [303, 519], "kinetic_energy_percent": {"F": 83}}], "zero_point_energy_meV_per_atom": 48.1, "vibrational_free_energy_meV_per_atom": {"50 K": 47, "100 K": 44, "200 K": 28, "298 K": 4, "600 K": -111, "1000 K": -320}, "vibrational_entropy_J_per_K_mol_atoms": {"50 K": 4.0, "100 K": 9.7, "200 K": 19.9, "298 K": 27.8, "600 K": 43.8, "1000 K": 56.2}, "isochoric_heat_capacity_J_per_K_mol_atoms": {"50 K": 5.8, "100 K": 11.1, "200 K": 18.2, "298 K": 21.3, "600 K": 23.9, "1000 K": 24.6}, "isochoric_specific_heat_at_298_K_J_per_g_K": 0.536, "mean_on_site_force_constant_N_per_m": {"Ni": 237, "In": 23, "Ga": 360, "F": 122}, "rms_displacement_along_one_axis_at_298_K_Å": {"Ni": 0.113, "In": 0.176, "Ga": 0.11, "F": 0.138}, "rms_displacement_along_one_axis_at_0_K_Å": {"Ni": 0.045, "In": 0.056, "Ga": 0.042, "F": 0.066}, "rms_displacement_by_axis_at_298_K_Å": {"Ni": {"c": 0.135, "perpendicular to c": 0.1}, "In": {"c": 0.179, "perpendicular to c": 0.175}, "Ga": {"c": 0.131, "perpendicular to c": 0.099}, "F": {"c": 0.153, "perpendicular to c": 0.13}}}, "ground_state": {"method": "r²SCAN+U", "program": "dft", "energy_above_hull_meV_per_atom": 99, "magnetic_order": "ferromagnetic", "kind_of_order_is_decided_in_this_method": false}, "notes_on_the_results": {"notes": ["For the interpolation, each force constant, apart from the dipoles' part, which is summed by Ewald's method, is shared among its pair's periodic images, with weights that fall as the seventh power of their distance, and the shares are then adjusted to meet Born and Huang's conditions of rotational invariance and zero stress. That leaves the modes at the superlattice's own wavevectors as they were calculated.", "The zone's boundary is listed only where a wave doubles the cell. The softest mode there has 48% of its kinetic energy on F, 28% on Ga and 24% on Ni, and moves the atoms mostly perpendicular to c.", "The forces are those of its calculated ferromagnetic order at 0 K.", "The dispersion's lines are in the reciprocal axes of the conventional cell, and run from Γ up to the wave that doubles the primitive cell. A point with * is interpolated, which is least sure for the lowest branches, and can make a real mode imaginary, or an imaginary one real. At ζ = 0 the longitudinal modes have their shift for that direction.", "The remaining notes are on the crystal's structure and ground state.", "The lowest calculated mixture of competing phases rests on the fitted energy of Ni, with which that metal's compounds are usually off by 0.1 eV for each of its atoms, and seldom by over 0.3. Alloys and other metal-rich compounds of Ni are left out in r²SCAN+U, and one of them might lower the mixture.", "The magnetic order is undecided, since the lowest states are too close to rank with confidence.", "The gap depends on the order: in r²SCAN+U and on the same k-points, another state, with opposed spins and no net moment, has a gap that is 0.16 eV wider."]}, "run_times": {"this_property": ["r²SCAN+U single point (9 atoms, 192 k-points, spin-polarised): 31 s on 4 vCPUs (AMD EPYC).", "r²SCAN+U single point, 46 runs (spin-polarised): from 17 s (9 atoms, 192 k-points) to 46 s (18 atoms, 96 k-points) on 16 vCPUs (AMD EPYC), summing to 25 min.", "PBEsol+U single point (9 atoms, 81 k-points, spin-polarised): 10 s on 4 vCPUs (AMD EPYC).", "PBEsol+U relaxation (9 atoms, 81 k-points, spin-polarised, 7 steps): 18 s on 4 vCPUs (AMD EPYC).", "PBEsol+U relaxation (9 atoms, 7×7×7 k-mesh, spin-polarised, 2 steps): 9 s on 16 vCPUs (AMD EPYC).", "PBEsol+U single point with band energies, 3 runs (9 atoms, 7×7×7 k-mesh, spin-polarised): from 18 s (bands at 28 k-points) to 29 s (bands at 63 k-points) on 4 vCPUs (AMD EPYC), summing to 73 s.", "PBEsol+U DFPT permittivity and Born charges with their ground state (9 atoms, 81 k-points, further k-points of its own for the field's response, spin-polarised): 23 s on 16 vCPUs (AMD EPYC).", "phonopy, phonon spectrum and thermal properties from given force constants (9 atoms): 2 s on 4 vCPUs (Intel Xeon).", "phonopy, phonon spectrum and thermal properties from given force constants (9 atoms): 13 s on 1 vCPU (Intel Xeon).", "phonopy, phonon density of states from given force constants (9 atoms): 5 s on 1 vCPU (Intel Xeon).", "phonopy, phonon dispersion from given force constants (9 atoms): 1 s on 1 vCPU (Intel Xeon).", "Together these used 6.9 vCPU-hours."]}}